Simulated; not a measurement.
{"formula": "SrScBi", "space_group": "I4/mmm", "property": "a calculation that gave no result", "of": {"calculation": "magnetocrystalline anisotropy", "settings": {"functional": "r2SCAN", "self-consistent": false}}, "method": {"name": "magnetocrystalline anisotropy, for the crystal as relaxed in r²SCAN+rVV10", "program": "dft"}, "notes": ["The remaining notes are on the crystal's structure and ground state.", "r²SCAN+rVV10 can give a metal moments that are too large, or that the real one lacks, and can choose the wrong order."], "caution": "The crystal's structure or ground state is in some doubt; see the notes after the results.", "structure": {"cell": {"a": 4.697, "c": 17.089}, "sites": [["Sr", "4e", 0, 0, 0.1706], ["Sc", "4c", 0, 0.5, 0], ["Bi", "4e", 0, 0, 0.3758]], "relaxed_in": "r²SCAN+rVV10", "starting_structure": "a calculated one from the Alexandria database"}, "ground_state": {"method": "r²SCAN+rVV10", "program": "dft", "energy_above_hull_meV_per_atom": 25, "magnetic_order": "ferromagnetic", "kind_of_order_is_decided_in_this_method": false}, "notes_on_the_results": {"notes": ["The anisotropy is not settled, since the spins' response to spin–orbit coupling could not be solved.", "The remaining notes are on the crystal's structure and ground state.", "The magnetic order is undecided, since the lowest states are too close to rank with confidence."]}, "run_times": {"this_calculation": ["r²SCAN single point with force-theorem magnetic anisotropy, stopped by an error (6 atoms, 243 k-points, spin-polarised): 22 s on 16 vCPUs (AMD EPYC)."]}}